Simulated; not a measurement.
{"formula": "V8AlGe2", "space_group": "C2/m", "property": "orbital make-up of the electronic states", "method": {"name": "r²SCAN, with Löwdin's projections of the states", "program": "our DFT code", "known_error": "In our tests on 61 crystals, our DFT code and VASP agreed within 0.05 eV on a centre and 1 point on a share nine times in ten, but another choice of orbitals often changes a share by 10 to 60% of itself, and typically moves a centre by 0.1 eV, or by 0.3 for an early metal's d and 0.7 for a metal's p."}, "notes": ["Our DFT code projects the states on free atoms' orbitals, made orthogonal by Löwdin's method, and our own script averages over energy, so counts and shares are approximate.", "A shell's centre is the mean energy of the middle 80% of its filled states, over all its element's atoms, and its marks are the means around their 10% and 90% points. Its count includes its share of the bonds, so a formally empty shell has one too.", "Energies are from the Fermi level, and states are counted down to −17 eV. A shell may have gaps between its marks, so its centre is a mean and needn't be a level. Weight in a distant band can pull a mark far out, and the centre too.", "Densities of states are of both spins, and are converged to about 5%, except beside narrow peaks and in dips. Those at the Fermi level are averaged over about 0.1 eV, so beside a steep edge they take in its tail.", "The rest of the states lies in shells that aren't named, such as most elements' outer s, or in no orbital, as between the atoms. Most metals' empty p shells aren't projected on, so their neighbours' counts and shares take in part of that weight.", "The remaining notes are on the crystal's structure and ground state.", "r²SCAN can give a metal moments that are too large, or that the real one lacks, and can choose the wrong order."], "structure": {"cell": {"a": 12.645, "b": 4.221, "c": 6.521, "beta": 119.63}, "sites": [["V", "4i", 0.095, 0, 0.4506], ["V", "4i", 0.1809, 0, 0.8895], ["V", "4i", 0.3554, 0, 0.8034], ["V", "4i", 0.4643, 0, 0.2631], ["Al", "2a", 0, 0, 0], ["Ge", "4i", 0.286, 0, 0.3415]], "relaxed_in": "r²SCAN", "starting_structure": "a calculated one from the Alexandria database"}, "values": {"filled_shells": {"V 3d": {"electrons_per_atom": 4.0, "centre_eV": -1.64, "lower_mark_eV": -3.8, "upper_mark_eV": -0.5}, "Al 3p": {"electrons_per_atom": 2.5, "centre_eV": -2.93, "lower_mark_eV": -5.7, "upper_mark_eV": -1.1}, "Ge 4s": {"electrons_per_atom": 1.4, "centre_eV": -9.67, "lower_mark_eV": -10.8, "upper_mark_eV": -5.9}, "Ge 4p": {"electrons_per_atom": 3.2, "centre_eV": -3.76, "lower_mark_eV": -5.7, "upper_mark_eV": -1.5}}, "states_at_the_fermi_level_per_eV_per_atom": 0.54, "mean_states_per_eV_per_atom_in_ranges_from_the_fermi_level": {"−1.5 to 0 eV": 1.12, "−0.3 to 0 eV": 0.59, "0 to 0.3 eV": 0.6, "0 to 1.5 eV": 0.83}, "shares_at_the_fermi_level_percent": {"V 3d": 92, "Ge 4p": 2, "Al 3p": 1, "the rest": 5}, "states_at_the_fermi_level_per_eV_per_atom_of_its_element": {"V 3d": 0.68, "Al 3p": 0.073, "Ge 4s": 0.007, "Ge 4p": 0.056}}, "ground_state": {"method": "r²SCAN", "program": "our DFT code", "energy_above_hull_meV_per_atom": 78, "magnetic_order": "antiferromagnetic"}, "notes_on_the_results": {"notes": ["Within 1.5 eV of the Fermi level the density of states, per eV and atom and averaged over about 0.1 eV, is highest (1.64) at −1.15 eV. It stays above half of that from −2.38 to −0.48 eV, which reaches beyond those 1.5 eV. Within 1.5 eV of the Fermi level it is lowest (0.52) at +0.05 eV."]}, "run_times": {"this_property": ["Our DFT code, r²SCAN single point with density of states (22 atoms, 216 k-points, 960-point k-mesh for the density of states, spin-polarised): 6.8 min on 16 vCPUs (Intel Xeon)."]}}